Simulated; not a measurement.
{"material": "monolayer PtS₂ on Ir(110)", "family": "contacts to monolayer semiconductors", "design": {"channel": "PtS2", "contact": "Ir", "face": "(110)"}, "system": "monolayer PtS₂ on Ir(110)", "channel": "PtS₂", "contact": "Ir", "contact_structure": "fcc", "contact_face": "(110)", "method": "One unstrained sheet on a slab of the contact, relaxed in r²SCAN+rVV10 by our DFT code, with 0.1 eV of Gaussian smearing, from a structure that the learned potential PET-MAD had chosen and relaxed. The Fermi level and the electrostatic potential are from r²SCAN+rVV10 single points in our DFT code. The work of separation is from r²SCAN+rVV10 single points on the whole and its two parts, in our DFT code. The free sheet's HSE06 band edges, from our DFT code, with corrections for spin–orbit coupling and the k-mesh from r²SCAN+rVV10 in VASP 6.6.1 (our patched build), are placed by the electrostatic potential at the sheet's innermost atoms. The values are the cells' weighted mean. The sheet can shift the work function even of this contact's underside, so that is taken from a single point on each bare slab, with the contact's atoms left in place, in r²SCAN+rVV10 in our DFT code. The change in the vacuum level is counted from that bare underside too, so it includes any change that the sheet makes by moving the contact's top atoms.", "check_against_measurements": {"summary": "Against published spectra of 18 monolayers on clean conductors (such as those of Bruix et al.), hole barriers were 0.20 eV off (root mean square, and 0.64 at worst), and the change from one channel to another 0.13 eV off, while three monolayer transistors' electron barriers (Xing et al. and Liu et al.) were 0.16 to 0.63 eV under the calculated ones. The change from one contact to another is much less sure: in those spectra it was 0.23 eV off, no better than predicting no change (0.20), and in devices, mostly of thicker flakes that were calculated as one sheet, it was 0.34 eV off against 0.42, a gain that rests on one laboratory's series, with only 5 of 14 large calculated changes measured at half their size or more. One more measured contact gave no result, as its relaxation didn't settle. A later comparison, with one spectrum each of MoSSe, WSSe, PtTe₂, phosphorene, arsenene and PbI₂ (such as that of Sakano et al.), was worse: their hole barriers were 0.38 eV off (0.73 for phosphorene), and a change of channel 0.41 eV, against 0.73 for predicting none. Beyond those, only the dichalcogenides of Mo and W, PtSe₂, InSe and GaSe were compared. The other properties, the metallic compounds and most of the other contacts weren't.", "properties": {"electron barrier": {"bar": "missed, with an error of 0.23 eV in a change of contact in spectra, against 0.20 for predicting no change, though it met the bar in devices and, over all the spectra, for a change of channel", "least_change_taken_as_resolved": "0.45 eV"}, "hole barrier": {"bar": "missed, with an error of 0.23 eV in a change of contact in spectra, against 0.20 for predicting no change, though it met the bar in devices and, over all the spectra, for a change of channel", "least_change_taken_as_resolved": "0.45 eV"}}, "failed": {"a barrier's change between two contacts, against spectra": "an error in a change of 0.23 eV, against a bar of 0.40 and 0.20 for predicting no change, though it beat that against devices"}}, "limits": "This is an ideal, clean and static contact to an undoped sheet, unlike a metal that is evaporated straight onto one. The free sheet's edges are moved rigidly, which leaves out the contact's screening of the gap and the mixing of their states. Barriers read from transistors can be far lower. Only pure Fe, Co and Ni have spin, and no charge density wave is looked for, though a contact's free top layer can relax into one. A thin slab's work function and the change in its vacuum level swing with its thickness, and the sheet can settle differently on each slab. Here the two slabs' changes are 0.05 eV apart (1.1% of the work function).", "caution": "Some of these results are doubtful; see the notes after them.", "definitions": "The electron barrier is the sheet's conduction edge less the Fermi level, and the hole barrier the Fermi level less its valence edge. The spacing is between the two facing planes of atoms. The work of separation parts the two without letting either relax.", "free_sheet": {"structure": "1T", "lattice_A": [3.523, 3.523], "ionisation_energy_eV": 6.964, "electron_affinity_eV": 4.313}, "values": {"electron_barrier_eV": 1.252, "hole_barrier_eV": 1.398, "work_function_of_slab_underside_eV": 4.991, "vacuum_level_change_on_adding_sheet_eV": 0.439, "rigid_work_of_separation_J_per_m2": 2.327, "spacing_between_outer_planes_A": 2.035}, "cells": [{"contact_thickness": "6 planes", "contact_strains": [0.0374, -0.0027], "area_A2": 129.0, "weight": 0.5, "values": {"electron_barrier_eV": 1.237, "hole_barrier_eV": 1.413, "work_function_of_slab_underside_eV": 4.946, "vacuum_level_change_on_adding_sheet_eV": 0.466, "rigid_work_of_separation_J_per_m2": 2.373, "spacing_between_outer_planes_A": 2.049}, "largest_force_eV_per_A": 0.02, "structure_from_learned_potential": {"cell_A": [[-1.762, 9.154, 0.0], [-14.093, 0.0, 0.0], [0.0, 0.0, 25.344]], "symbols": ["Pt", "S", "S", "Pt", "S", "S", "Pt", "S", "S", "Pt", "S", "S", "Pt", "S", "S", "Pt", "S", "S", "Pt", "S", "S", "Pt", "S", "S", "Pt", "S", "S", "Pt", "S", "S", "Pt", "S", "S", "Pt", "S", "S", "Ir", "Ir", "Ir", "Ir", "Ir", "Ir", "Ir", "Ir", "Ir", "Ir", "Ir", "Ir", "Ir", "Ir", "Ir", "Ir", "Ir", "Ir", "Ir", "Ir", "Ir", "Ir", "Ir", "Ir", "Ir", "Ir", "Ir", "Ir", "Ir", "Ir", "Ir", "Ir", "Ir", "Ir", "Ir", "Ir", "Ir", "Ir", "Ir", "Ir", "Ir", "Ir", "Ir", "Ir", "Ir", "Ir", "Ir", "Ir", "Ir", "Ir", "Ir", "Ir", "Ir", "Ir", "Ir", "Ir", "Ir", "Ir", "Ir", "Ir", "Ir", "Ir", "Ir", "Ir", "Ir", "Ir", "Ir", "Ir", "Ir", "Ir", "Ir", "Ir"], "positions_A": [[-12.795, 7.377, 16.795], [-12.812, 9.407, 18.067], [-11.049, 8.504, 15.639], [-14.566, 10.391, 16.812], [-14.536, 12.448, 18.151], [-12.766, 11.456, 15.705], [-16.338, 13.423, 16.914], [-16.286, 15.509, 18.122], [-14.566, 14.388, 15.666], [-9.211, 7.445, 16.757], [-9.266, 9.391, 18.189], [-7.297, 8.57, 15.693], [-10.985, 10.463, 16.908], [-10.924, 12.554, 18.112], [-9.074, 11.477, 15.675], [-12.757, 13.495, 16.875], [-12.712, 15.575, 18.038], [-11.018, 14.542, 15.427], [-5.692, 7.428, 17.026], [-5.705, 9.425, 18.344], [-3.986, 8.292, 15.625], [-7.457, 10.486, 17.077], [-7.549, 12.573, 18.258], [-5.764, 11.466, 15.776], [-9.206, 13.572, 16.813], [-9.312, 15.564, 18.12], [-7.368, 14.682, 15.635], [-2.245, 7.303, 16.873], [-2.193, 9.336, 18.107], [-0.619, 8.266, 15.448], [-4.009, 10.405, 16.968], [-3.995, 12.43, 18.238], [-2.361, 11.429, 15.643], [-5.738, 13.498, 16.999], [-5.708, 15.524, 18.279], [-4.036, 14.378, 15.65], [0.02, -0.014, 13.522], [-1.516, 2.271, 13.547], [-4.79, -0.046, 13.575], [-3.11, 4.615, 13.568], [-6.406, 2.314, 13.558], [-9.381, -0.069, 13.511], [-4.84, 6.831, 13.612], [-7.969, 4.6, 13.543], [-11.004, 2.3, 13.514], [-9.554, 6.819, 13.535], [-12.644, 4.674, 13.52], [-14.238, 6.929, 13.527], [-13.497, 9.18, 12.229], [-13.342, 2.308, 12.237], [-2.368, -0.004, 12.282], [-0.862, 4.584, 12.242], [-3.96, 2.285, 12.291], [-7.057, -0.008, 12.246], [-2.505, 6.872, 12.251], [-5.558, 4.57, 12.284], [-8.67, 2.261, 12.237], [-7.186, 6.862, 12.252], [-10.289, 4.551, 12.229], [-11.895, 6.87, 12.226], [-9.395, 0.0, 10.926], [-11.01, 2.288, 10.926], [0.0, 0.0, 10.926], [-12.625, 4.577, 10.926], [-1.615, 2.288, 10.926], [-4.698, 0.0, 10.926], [-14.24, 6.865, 10.926], [-3.23, 4.577, 10.926], [-6.312, 2.288, 10.926], [-4.844, 6.865, 10.926], [-7.927, 4.577, 10.926], [-9.542, 6.865, 10.926], [-7.047, 0.0, 9.56], [-8.661, 2.288, 9.56], [-11.744, 0.0, 9.56], [-10.276, 4.577, 9.56], [-13.359, 2.288, 9.56], [-2.349, 0.0, 9.56], [-11.891, 6.865, 9.56], [-0.881, 4.577, 9.56], [-3.964, 2.288, 9.56], [-2.496, 6.865, 9.56], [-5.578, 4.577, 9.56], [-7.193, 6.865, 9.56], [-6.459, 9.154, 8.153], [-6.312, 2.288, 8.153], [-11.157, 9.154, 8.153], [-7.927, 4.577, 8.153], [-11.01, 2.288, 8.153], [-1.762, 9.154, 8.153], [-9.542, 6.865, 8.153], [-12.625, 4.577, 8.153], [-1.615, 2.288, 8.153], [-14.24, 6.865, 8.153], [-3.23, 4.577, 8.153], [-4.844, 6.865, 8.153], [-2.349, 0.0, 7.0], [-3.964, 2.288, 7.0], [-7.047, 0.0, 7.0], [-5.578, 4.577, 7.0], [-8.661, 2.288, 7.0], [-11.744, 0.0, 7.0], [-7.193, 6.865, 7.0], [-10.276, 4.577, 7.0], [-13.359, 2.288, 7.0], [-11.891, 6.865, 7.0], [-0.881, 4.577, 7.0], [-2.496, 6.865, 7.0]]}, "structure_after_dft": {"cell_A": [[-1.762, 9.154, 0.0], [-14.093, 0.0, 0.0], [0.0, 0.0, 25.344]], "symbols": ["Pt", "S", "S", "Pt", "S", "S", "Pt", "S", "S", "Pt", "S", "S", "Pt", "S", "S", "Pt", "S", "S", "Pt", "S", "S", "Pt", "S", "S", "Pt", "S", "S", "Pt", "S", "S", "Pt", "S", "S", "Pt", "S", "S", "Ir", "Ir", "Ir", "Ir", "Ir", "Ir", "Ir", "Ir", "Ir", "Ir", "Ir", "Ir", "Ir", "Ir", "Ir", "Ir", "Ir", "Ir", "Ir", "Ir", "Ir", "Ir", "Ir", "Ir", "Ir", "Ir", "Ir", "Ir", "Ir", "Ir", "Ir", "Ir", "Ir", "Ir", "Ir", "Ir", "Ir", "Ir", "Ir", "Ir", "Ir", "Ir", "Ir", "Ir", "Ir", "Ir", "Ir", "Ir", "Ir", "Ir", "Ir", "Ir", "Ir", "Ir", "Ir", "Ir", "Ir", "Ir", "Ir", "Ir", "Ir", "Ir", "Ir", "Ir", "Ir", "Ir", "Ir", "Ir", "Ir", "Ir", "Ir", "Ir"], "positions_A": [[-12.801, 7.383, 16.746], [-12.837, 9.397, 18.02], [-11.054, 8.537, 15.608], [-14.57, 10.384, 16.779], [-14.543, 12.463, 18.119], [-12.775, 11.455, 15.685], [-16.337, 13.435, 16.887], [-16.291, 15.523, 18.081], [-14.558, 14.373, 15.638], [-9.228, 7.465, 16.708], [-9.293, 9.376, 18.167], [-7.301, 8.579, 15.67], [-11.008, 10.468, 16.892], [-10.921, 12.569, 18.081], [-9.049, 11.479, 15.657], [-12.767, 13.488, 16.847], [-12.708, 15.585, 17.98], [-11.024, 14.525, 15.362], [-5.719, 7.414, 16.997], [-5.704, 9.398, 18.308], [-4.004, 8.245, 15.543], [-7.478, 10.468, 17.079], [-7.562, 12.593, 18.219], [-5.79, 11.428, 15.746], [-9.217, 13.569, 16.776], [-9.349, 15.561, 18.067], [-7.378, 14.684, 15.579], [-2.255, 7.292, 16.832], [-2.204, 9.309, 18.065], [-0.664, 8.247, 15.382], [-4.013, 10.392, 16.951], [-4.022, 12.423, 18.194], [-2.374, 11.425, 15.641], [-5.75, 13.494, 16.957], [-5.723, 15.508, 18.226], [-4.036, 14.366, 15.62], [0.022, -0.005, 13.518], [-1.503, 2.263, 13.545], [-4.811, -0.05, 13.576], [-3.099, 4.588, 13.568], [-6.414, 2.293, 13.561], [-9.39, -0.073, 13.497], [-4.84, 6.841, 13.633], [-7.984, 4.576, 13.546], [-11.002, 2.294, 13.513], [-9.556, 6.818, 13.537], [-12.648, 4.679, 13.516], [-14.234, 6.935, 13.529], [-13.501, 9.17, 12.222], [-13.34, 2.301, 12.238], [-2.364, -0.002, 12.278], [-0.866, 4.58, 12.233], [-3.959, 2.29, 12.292], [-7.06, 0.002, 12.245], [-2.504, 6.867, 12.241], [-5.566, 4.573, 12.28], [-8.673, 2.274, 12.234], [-7.186, 6.863, 12.245], [-10.292, 4.562, 12.224], [-11.897, 6.863, 12.227], [-9.395, 0.0, 10.924], [-11.01, 2.288, 10.924], [0.0, 0.0, 10.924], [-12.625, 4.577, 10.924], [-1.615, 2.288, 10.924], [-4.698, 0.0, 10.924], [-14.24, 6.865, 10.924], [-3.23, 4.577, 10.924], [-6.312, 2.288, 10.924], [-4.844, 6.865, 10.924], [-7.927, 4.577, 10.924], [-9.542, 6.865, 10.924], [-7.047, 0.0, 9.59], [-8.661, 2.288, 9.59], [-11.744, 0.0, 9.59], [-10.276, 4.577, 9.59], [-13.359, 2.288, 9.59], [-2.349, 0.0, 9.59], [-11.891, 6.865, 9.59], [-0.881, 4.577, 9.59], [-3.964, 2.288, 9.59], [-2.496, 6.865, 9.59], [-5.578, 4.577, 9.59], [-7.193, 6.865, 9.59], [-6.459, 9.154, 8.159], [-6.312, 2.288, 8.159], [-11.157, 9.154, 8.159], [-7.927, 4.577, 8.159], [-11.01, 2.288, 8.159], [-1.762, 9.154, 8.159], [-9.542, 6.865, 8.159], [-12.625, 4.577, 8.159], [-1.615, 2.288, 8.159], [-14.24, 6.865, 8.159], [-3.23, 4.577, 8.159], [-4.844, 6.865, 8.159], [-2.349, 0.0, 7.026], [-3.964, 2.288, 7.026], [-7.047, 0.0, 7.026], [-5.578, 4.577, 7.026], [-8.661, 2.288, 7.026], [-11.744, 0.0, 7.026], [-7.193, 6.865, 7.026], [-10.276, 4.577, 7.026], [-13.359, 2.288, 7.026], [-11.891, 6.865, 7.026], [-0.881, 4.577, 7.026], [-2.496, 6.865, 7.026]]}}, {"contact_thickness": "7 planes", "contact_strains": [0.0374, -0.0027], "area_A2": 129.0, "weight": 0.5, "values": {"electron_barrier_eV": 1.267, "hole_barrier_eV": 1.383, "work_function_of_slab_underside_eV": 5.035, "vacuum_level_change_on_adding_sheet_eV": 0.412, "rigid_work_of_separation_J_per_m2": 2.281, "spacing_between_outer_planes_A": 2.021}, "largest_force_eV_per_A": 0.026, "structure_from_learned_potential": {"cell_A": [[-1.762, 9.154, 0.0], [-14.093, 0.0, 0.0], [0.0, 0.0, 26.709]], "symbols": ["Pt", "S", "S", "Pt", "S", "S", "Pt", "S", "S", "Pt", "S", "S", "Pt", "S", "S", "Pt", "S", "S", "Pt", "S", "S", "Pt", "S", "S", "Pt", "S", "S", "Pt", "S", "S", "Pt", "S", "S", "Pt", "S", "S", "Ir", "Ir", "Ir", "Ir", "Ir", "Ir", "Ir", "Ir", "Ir", "Ir", "Ir", "Ir", "Ir", "Ir", "Ir", "Ir", "Ir", "Ir", "Ir", "Ir", "Ir", "Ir", "Ir", "Ir", "Ir", "Ir", "Ir", "Ir", "Ir", "Ir", "Ir", "Ir", "Ir", "Ir", "Ir", "Ir", "Ir", "Ir", "Ir", "Ir", "Ir", "Ir", "Ir", "Ir", "Ir", "Ir", "Ir", "Ir", "Ir", "Ir", "Ir", "Ir", "Ir", "Ir", "Ir", "Ir", "Ir", "Ir", "Ir", "Ir", "Ir", "Ir", "Ir", "Ir", "Ir", "Ir", "Ir", "Ir", "Ir", "Ir", "Ir", "Ir", "Ir", "Ir", "Ir", "Ir", "Ir", "Ir", "Ir", "Ir", "Ir", "Ir", "Ir", "Ir"], "positions_A": [[-12.786, 7.379, 18.157], [-12.808, 9.407, 19.429], [-11.038, 8.502, 17.002], [-14.56, 10.396, 18.173], [-14.528, 12.457, 19.516], [-12.758, 11.458, 17.066], [-16.328, 13.429, 18.274], [-16.279, 15.515, 19.48], [-14.556, 14.394, 17.027], [-9.202, 7.448, 18.131], [-9.26, 9.399, 19.558], [-7.296, 8.571, 17.063], [-10.979, 10.464, 18.271], [-10.921, 12.554, 19.476], [-9.072, 11.482, 17.041], [-12.748, 13.498, 18.235], [-12.703, 15.572, 19.406], [-11.003, 14.548, 16.792], [-5.684, 7.434, 18.397], [-5.696, 9.436, 19.709], [-3.982, 8.294, 16.989], [-7.451, 10.492, 18.442], [-7.535, 12.575, 19.628], [-5.759, 11.475, 17.143], [-9.198, 13.575, 18.188], [-9.302, 15.568, 19.494], [-7.364, 14.689, 17.01], [-2.236, 7.31, 18.232], [-2.185, 9.343, 19.465], [-0.61, 8.27, 16.802], [-4.002, 10.414, 18.33], [-3.982, 12.438, 19.601], [-2.35, 11.434, 17.004], [-5.728, 13.507, 18.366], [-5.695, 15.533, 19.645], [-4.027, 14.385, 17.01], [0.015, -0.014, 14.9], [-1.524, 2.266, 14.922], [-4.783, -0.039, 14.954], [-3.116, 4.608, 14.947], [-6.396, 2.32, 14.936], [-9.378, -0.064, 14.88], [-4.839, 6.835, 15.008], [-7.969, 4.6, 14.922], [-11.003, 2.3, 14.881], [-9.558, 6.818, 14.914], [-12.643, 4.67, 14.889], [-14.237, 6.922, 14.904], [-13.497, 9.178, 13.599], [-13.343, 2.308, 13.607], [-2.37, -0.009, 13.656], [-0.864, 4.586, 13.615], [-3.96, 2.285, 13.665], [-7.053, -0.01, 13.618], [-2.509, 6.873, 13.627], [-5.555, 4.573, 13.661], [-8.666, 2.262, 13.609], [-7.184, 6.859, 13.628], [-10.287, 4.551, 13.598], [-11.895, 6.87, 13.597], [-9.395, 0.0, 12.261], [-11.01, 2.288, 12.261], [0.0, 0.0, 12.261], [-12.625, 4.577, 12.261], [-1.615, 2.288, 12.261], [-4.698, 0.0, 12.261], [-14.24, 6.865, 12.261], [-3.23, 4.577, 12.261], [-6.312, 2.288, 12.261], [-4.844, 6.865, 12.261], [-7.927, 4.577, 12.261], [-9.542, 6.865, 12.261], [-7.047, 0.0, 10.924], [-8.661, 2.288, 10.924], [-11.744, 0.0, 10.924], [-10.276, 4.577, 10.924], [-13.359, 2.288, 10.924], [-2.349, 0.0, 10.924], [-11.891, 6.865, 10.924], [-0.881, 4.577, 10.924], [-3.964, 2.288, 10.924], [-2.496, 6.865, 10.924], [-5.578, 4.577, 10.924], [-7.193, 6.865, 10.924], [-6.459, 9.154, 9.571], [-6.312, 2.288, 9.571], [-11.157, 9.154, 9.571], [-7.927, 4.577, 9.571], [-11.01, 2.288, 9.571], [-1.762, 9.154, 9.571], [-9.542, 6.865, 9.571], [-12.625, 4.577, 9.571], [-1.615, 2.288, 9.571], [-14.24, 6.865, 9.571], [-3.23, 4.577, 9.571], [-4.844, 6.865, 9.571], [-2.349, 0.0, 8.197], [-3.964, 2.288, 8.197], [-7.047, 0.0, 8.197], [-5.578, 4.577, 8.197], [-8.661, 2.288, 8.197], [-11.744, 0.0, 8.197], [-7.193, 6.865, 8.197], [-10.276, 4.577, 8.197], [-13.359, 2.288, 8.197], [-11.891, 6.865, 8.197], [-0.881, 4.577, 8.197], [-2.496, 6.865, 8.197], [-1.762, 9.154, 7.0], [-1.615, 2.288, 7.0], [-6.459, 9.154, 7.0], [-3.23, 4.577, 7.0], [-6.312, 2.288, 7.0], [-11.157, 9.154, 7.0], [-4.844, 6.865, 7.0], [-7.927, 4.577, 7.0], [-11.01, 2.288, 7.0], [-9.542, 6.865, 7.0], [-12.625, 4.577, 7.0], [-14.24, 6.865, 7.0]]}, "structure_after_dft": {"cell_A": [[-1.762, 9.154, 0.0], [-14.093, 0.0, 0.0], [0.0, 0.0, 26.709]], "symbols": ["Pt", "S", "S", "Pt", "S", "S", "Pt", "S", "S", "Pt", "S", "S", "Pt", "S", "S", "Pt", "S", "S", "Pt", "S", "S", "Pt", "S", "S", "Pt", "S", "S", "Pt", "S", "S", "Pt", "S", "S", "Pt", "S", "S", "Ir", "Ir", "Ir", "Ir", "Ir", "Ir", "Ir", "Ir", "Ir", "Ir", "Ir", "Ir", "Ir", "Ir", "Ir", "Ir", "Ir", "Ir", "Ir", "Ir", "Ir", "Ir", "Ir", "Ir", "Ir", "Ir", "Ir", "Ir", "Ir", "Ir", "Ir", "Ir", "Ir", "Ir", "Ir", "Ir", "Ir", "Ir", "Ir", "Ir", "Ir", "Ir", "Ir", "Ir", "Ir", "Ir", "Ir", "Ir", "Ir", "Ir", "Ir", "Ir", "Ir", "Ir", "Ir", "Ir", "Ir", "Ir", "Ir", "Ir", "Ir", "Ir", "Ir", "Ir", "Ir", "Ir", "Ir", "Ir", "Ir", "Ir", "Ir", "Ir", "Ir", "Ir", "Ir", "Ir", "Ir", "Ir", "Ir", "Ir", "Ir", "Ir", "Ir", "Ir"], "positions_A": [[-12.79, 7.388, 18.105], [-12.832, 9.403, 19.38], [-11.044, 8.528, 16.967], [-14.56, 10.396, 18.126], [-14.54, 12.47, 19.476], [-12.762, 11.464, 17.044], [-16.323, 13.448, 18.23], [-16.285, 15.531, 19.433], [-14.542, 14.39, 16.992], [-9.218, 7.463, 18.075], [-9.28, 9.388, 19.523], [-7.308, 8.575, 17.023], [-10.999, 10.47, 18.245], [-10.916, 12.572, 19.435], [-9.066, 11.483, 17.008], [-12.758, 13.496, 18.203], [-12.697, 15.583, 19.352], [-11.014, 14.54, 16.721], [-5.707, 7.426, 18.348], [-5.69, 9.423, 19.643], [-3.993, 8.257, 16.893], [-7.473, 10.479, 18.416], [-7.541, 12.598, 19.562], [-5.788, 11.444, 17.076], [-9.212, 13.574, 18.126], [-9.333, 15.561, 19.424], [-7.374, 14.7, 16.932], [-2.237, 7.308, 18.174], [-2.2, 9.33, 19.406], [-0.622, 8.264, 16.74], [-4.003, 10.409, 18.277], [-4.009, 12.437, 19.527], [-2.348, 11.439, 16.978], [-5.737, 13.509, 18.289], [-5.703, 15.519, 19.564], [-4.016, 14.386, 16.958], [0.008, -0.014, 14.897], [-1.538, 2.243, 14.92], [-4.786, -0.027, 14.952], [-3.126, 4.572, 14.95], [-6.379, 2.314, 14.936], [-9.387, -0.056, 14.868], [-4.842, 6.847, 15.034], [-7.975, 4.587, 14.931], [-11.005, 2.293, 14.881], [-9.562, 6.829, 14.918], [-12.647, 4.658, 14.884], [-14.242, 6.916, 14.907], [-13.502, 9.17, 13.587], [-13.342, 2.302, 13.606], [-2.363, -0.015, 13.646], [-0.873, 4.59, 13.599], [-3.96, 2.29, 13.658], [-7.053, -0.004, 13.611], [-2.506, 6.864, 13.609], [-5.569, 4.584, 13.65], [-8.667, 2.272, 13.601], [-7.186, 6.864, 13.616], [-10.289, 4.563, 13.586], [-11.897, 6.866, 13.596], [-9.395, 0.0, 12.263], [-11.01, 2.288, 12.263], [0.0, 0.0, 12.263], [-12.625, 4.577, 12.263], [-1.615, 2.288, 12.263], [-4.698, 0.0, 12.263], [-14.24, 6.865, 12.263], [-3.23, 4.577, 12.263], [-6.312, 2.288, 12.263], [-4.844, 6.865, 12.263], [-7.927, 4.577, 12.263], [-9.542, 6.865, 12.263], [-7.047, 0.0, 10.939], [-8.661, 2.288, 10.939], [-11.744, 0.0, 10.939], [-10.276, 4.577, 10.939], [-13.359, 2.288, 10.939], [-2.349, 0.0, 10.939], [-11.891, 6.865, 10.939], [-0.881, 4.577, 10.939], [-3.964, 2.288, 10.939], [-2.496, 6.865, 10.939], [-5.578, 4.577, 10.939], [-7.193, 6.865, 10.939], [-6.459, 9.154, 9.597], [-6.312, 2.288, 9.597], [-11.157, 9.154, 9.597], [-7.927, 4.577, 9.597], [-11.01, 2.288, 9.597], [-1.762, 9.154, 9.597], [-9.542, 6.865, 9.597], [-12.625, 4.577, 9.597], [-1.615, 2.288, 9.597], [-14.24, 6.865, 9.597], [-3.23, 4.577, 9.597], [-4.844, 6.865, 9.597], [-2.349, 0.0, 8.22], [-3.964, 2.288, 8.22], [-7.047, 0.0, 8.22], [-5.578, 4.577, 8.22], [-8.661, 2.288, 8.22], [-11.744, 0.0, 8.22], [-7.193, 6.865, 8.22], [-10.276, 4.577, 8.22], [-13.359, 2.288, 8.22], [-11.891, 6.865, 8.22], [-0.881, 4.577, 8.22], [-2.496, 6.865, 8.22], [-1.762, 9.154, 7.031], [-1.615, 2.288, 7.031], [-6.459, 9.154, 7.031], [-3.23, 4.577, 7.031], [-6.312, 2.288, 7.031], [-11.157, 9.154, 7.031], [-4.844, 6.865, 7.031], [-7.927, 4.577, 7.031], [-11.01, 2.288, 7.031], [-9.542, 6.865, 7.031], [-12.625, 4.577, 7.031], [-14.24, 6.865, 7.031]]}}], "notes_on_the_results": {"notes": ["the sheet is bound by over 2 J/m², so mixed states probably fill its gap, and the barriers only say where the free sheet's edges would lie"]}, "run_times": ["starting structure from the learned potential PET-MAD, 2 runs (108 to 120 atoms): 87 to 131 s each on 16 vCPUs (AMD EPYC).", "r²SCAN+rVV10 relaxation in our DFT code, 2 runs (108 to 120 atoms): 631 to 1,046 s each on 60 vCPUs (AMD EPYC, Intel Xeon).", "r²SCAN+rVV10 single point in our DFT code, 2 runs (108 to 120 atoms): 214 to 256 s each on 60 vCPUs (AMD EPYC, Intel Xeon).", "r²SCAN+rVV10 single points on the whole and its two parts in our DFT code, 2 runs (108 to 120 atoms): 207 to 304 s each on 60 vCPUs (AMD EPYC).", "single point in r²SCAN+rVV10, in our DFT code, 2 runs (72 to 84 atoms): 258 to 668 s each on 16 vCPUs (Intel Xeon)."]}